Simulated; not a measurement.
{"formula": "La8SiBi5", "space_group": "I-4", "property": "relaxed structure and formation energy", "method": {"name": "r²SCAN+rVV10", "program": "our DFT code", "known_error": "On compounds with a large volume per atom in our tests, it missed measured formation enthalpies by 0.06 eV per atom and volumes by 1.7% on average. Its competing phases and elements may have used any of our builds. Put on one zero, their energies agreed within 0.13 meV per atom in nine of ten, but about one magnetic run in fifty ended in another state."}, "notes": ["A learned potential took the relaxation's first steps, and DFT finished it. No distortion of lower symmetry was looked for, except any that an order of spins or orbitals brings, so the crystal may be unstable against one.", "The values with spin–orbit coupling rest on a further run, with no atom moved and the spins started along c. All the others leave it out. In our tests on six compounds, our DFT code and VASP differed by 0.01 eV per atom on average in the coupling's effect on the formation energy.", "The hull is built from a list of measured and predicted phases of these elements, in the same method. Most of those were relaxed by a learned potential and then loosely by DFT, which in a few left the potential's cell as it was.", "Without spin–orbit coupling, which lowers free atoms of Tl, Pb, Bi and Po, the cohesive energy is too high.", "The states at the Fermi level are averaged over about 0.1 eV.", "A label such as La1 counts that element's sites, in the structure's order.", "The formation energy is relative to double hcp La, diamond Si and rhombohedral Bi.", "Our list of phases has no other structure of this formula, so none was compared."], "caution": "Some of these results are doubtful; see the notes after them.", "values": {"formation_energy_eV_per_atom": -1.069, "energy_above_hull_meV_per_atom": 29, "cohesive_energy_eV_per_atom": 4.74, "band_gap_eV": 0.0, "states_at_fermi_level_per_eV_per_atom": 0.81, "unenhanced_sommerfeld_coefficient_mJ_per_K2_per_mol_of_atoms": 1.91, "density_g_per_cm3": 7.79, "volume_Å3_per_atom": 33.25, "magnetic_order": "ferromagnetic", "kind_of_order_is_decided_in_this_method": true, "net_moment_μB_per_formula_unit": 4.01, "formation_energy_with_spin_orbit_eV_per_atom": -1.054, "band_gap_with_spin_orbit_eV": 0.0, "states_at_fermi_level_with_spin_orbit_per_eV_per_atom": 0.79, "dimensions_of_bonding": 3, "is_polar": false, "nearest_neighbours_Å": {"La–Si": 3.05, "La–Bi": 3.25}, "neighbours": {"La1": "5 Bi at 3.25 to 3.56 Å, 1 Si at 3.46 Å and 3 La (1 at 3.63, 1 at 3.69 and 1 at 3.82 Å)", "La2": "1 Si at 3.05 Å, 5 Bi at 3.27 to 3.60 Å and 2 La at 3.63 and 3.82 Å", "Si": "8 La (4 at 3.05 and 4 at 3.46 Å)", "Bi1": "8 La (4 at 3.25 and 4 at 3.59 Å)", "Bi2": "8 La at 3.27 to 3.60 Å"}, "lowest_mixture_of_other_formulas": [{"formula": "La5SiBi2", "space_group": "Pnma", "share_of_atoms": 0.571, "formation_energy_eV_per_atom": -0.944, "structure_is_by_analogy": true}, {"formula": "LaBi", "space_group": "Fm-3m", "share_of_atoms": 0.429, "formation_energy_eV_per_atom": -1.305, "structure_is_from": "the Materials Project"}], "energy_above_that_mixture_meV_per_atom": 29}, "structure": {"cell": {"a": 9.733, "c": 9.829}, "sites": [["La", "8g", 0.0685, 0.1765, 0.2975], ["La", "8g", 0.0709, 0.3014, 0.9498], ["Si", "2a", 0, 0, 0], ["Bi", "2c", 0, 0.5, 0.25], ["Bi", "8g", 0.1185, 0.2534, 0.6224]], "relaxed_in": "r²SCAN+rVV10", "before_relaxation": {"source": "a calculated one from the Alexandria database", "space_group": "I-4", "cell": {"a": 9.757, "c": 9.85}, "sites": [["La", "8g", 0.0689, 0.1745, 0.2948], ["La", "8g", 0.0721, 0.3015, 0.9491], ["Si", "2a", 0, 0, 0], ["Bi", "2c", 0, 0.5, 0.25], ["Bi", "8g", 0.1186, 0.2536, 0.6207]]}}, "notes_on_the_results": {"notes": ["The relaxed crystal is itself among the listed phases, one from Alexandria.", "DFT often gives a metal weak moments that the real one lacks, so this one's may not be real."]}, "run_times": {"relaxation_and_ground_state": ["The learned potential PET-MAD, first guess at the structure, which DFT may not use (14 atoms): 14 s on 4 vCPUs (AMD EPYC).", "Our DFT code, r²SCAN+rVV10 single point, 2 runs (14 atoms): 24 s (72 k-points, light settings) and 45 s (3×3×3 k-mesh, spin-polarised) on 4 vCPUs (AMD EPYC).", "Our DFT code, r²SCAN+rVV10 single point, 11 runs: from 16 s (14 atoms, 192 k-points) to 82 s (14 atoms, 72 k-points, spin-polarised, light settings) on 16 vCPUs (AMD EPYC), summing to 6.9 min.", "Our DFT code, r²SCAN+rVV10 relaxation, 2 runs (14 atoms, 96 k-points, 5 steps): 22 s and 87 s (spin-polarised) on 16 vCPUs (AMD EPYC).", "Our DFT code, r²SCAN+rVV10 single point with band energies (14 atoms, 192 k-points, bands at 89 k-points, spin-polarised): 1.9 min on 16 vCPUs (AMD EPYC).", "Our DFT code, r²SCAN+rVV10 single point with density of states (14 atoms, 45 k-points, 360-point k-mesh for the density of states, spin-polarised): 42 s on 16 vCPUs (AMD EPYC).", "Our DFT code, r²SCAN+rVV10+SOC single point with density of states (14 atoms, 45 k-points, 360-point k-mesh for the density of states): 3.0 min on 16 vCPUs (AMD EPYC).", "Together these used 3.9 vCPU-hours."]}}